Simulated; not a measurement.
{"formula": "NbBeSi", "space_group": "Pnma", "property": "electric field gradients and quadrupole couplings", "method": {"name": "r²SCAN", "program": "dft", "known_error": "In our tests on 74 crystals, 83 quadrupole couplings of various elements lay typically 10% from the measured ones, and within 25% four times in five, though small ones can be far off."}, "notes": ["The gradients are for atoms at rest. Vzz is the tensor's principal value of largest size. A coupling is the size of eQVzz/h, for the isotope's tabulated quadrupole moment Q (Stone, IAEA, INDC(NDS)-0833, 2021)."], "caution": "Some of these results are doubtful; see the notes after them.", "structure": {"cell": {"a": 6.031, "b": 3.628, "c": 6.909}, "sites": [["Nb", "4c", -0.0059, 0.25, 0.1904], ["Be", "4c", 0.2087, 0.25, 0.6006], ["Si", "4c", 0.3113, 0.25, 0.9198]], "relaxed_in": "r²SCAN", "starting_structure": "a guess, made by putting other elements into another crystal's structure, and relaxing or resizing it with learned potentials"}, "values": {"sites": {"Nb": {"Vzz_1e21_V_per_m2": 3.68, "asymmetry": 0.89, "Vzz_axis": "along b", "isotope": "93Nb", "quadrupole_coupling_size_MHz": 28.5, "highest_NQR_line_MHz": 4.42}, "Be": {"Vzz_1e21_V_per_m2": 0.31, "asymmetry": 0.01, "isotope": "9Be", "quadrupole_coupling_size_MHz": 0.393, "highest_NQR_line_MHz": 0.196}, "Si": {"Vzz_1e21_V_per_m2": 2.52, "asymmetry": 0.17}}}, "ground_state": {"method": "r²SCAN", "program": "dft", "energy_above_hull_meV_per_atom": 6, "magnetic_order": "none"}, "notes_on_the_results": {"notes": ["By Löwdin's projections, Nb's d orbitals hold 4.44 electrons, and dxy + dx²−y² − (dxz + dyz)/2 − dz² is +0.06, with z along the axis of Vzz. These counts move charge from anions to cations, so they compare only between sites with like neighbours, and to about 0.03 electron. A positive imbalance makes Vzz more positive, but uneven p orbitals, which aren't counted, often outweigh it.", "At Be and Si, a coarser mesh of k-points may change the gradient by up to a quarter, or by 0.04 × 10²¹ V/m² where it is small.", "Where the asymmetry is near 1, Vzz's sign and axis say little."]}, "run_times": {"this_property": ["r²SCAN single point with electric field gradients (12 atoms, 1,232 k-points): 13 s on 16 vCPUs (Intel Xeon).", "r²SCAN single point with electric field gradients (12 atoms, 588 k-points): 24 s on 4 vCPUs (Intel Xeon).", "r²SCAN single point (12 atoms, 588 k-points): 31 s on 4 vCPUs (Intel Xeon).", "Together these used 7.1 vCPU-minutes."]}}